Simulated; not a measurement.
{"formula": "MnFeSn4", "space_group": "I422", "property": "relaxed structure and formation energy", "method": {"name": "r²SCAN", "program": "dft", "known_error": "On magnetic metals in our tests, it missed measured formation enthalpies by 0.08 eV per atom and volumes by 2% on average. Its competing phases and elements may have used any of our builds. Put on one zero, their energies agreed within 0.13 meV per atom in nine of ten, but about one magnetic run in fifty ended in another state."}, "notes": ["A learned potential took the relaxation's first steps, and DFT finished it. No distortion of lower symmetry was looked for, except any that an order of spins or orbitals brings, so the crystal may be unstable against one.", "The values with spin–orbit coupling rest on a further run, with no atom moved and the spins started along c. All the others leave it out.", "The hull is built from a list of measured and predicted phases of these elements, in the same method. Most of those were relaxed by a learned potential and then loosely by DFT, which in a few left the potential's cell as it was.", "In our tests the cohesive energies of 22 transition metals missed by 0.4 eV per atom on average, and a compound carries its elements' errors in proportion.", "The states at the Fermi level are averaged over about 0.1 eV.", "Our list of phases has no other structure of this formula, so none was compared.", "The relaxed crystal is itself among the listed phases, one from the Materials Project.", "r²SCAN puts the magnetic metals Cr, Fe and Co too low in energy beside many of their compounds, so one that has been made can seem unstable, most of all where that element is among its competing phases. In our tests, the formation energies of CoSb, Co₂P, Zr₂Co, HfCo₂, FeGe, FeSi and Cr₃Si lay about 0.1 to 0.2 eV per atom above measured ones, but those of Pt's alloys with Cr or Fe (CrPt₃, FePt, FePt₃ and Fe₃Pt) lay about as far below. r²SCAN puts grey tin, the reference for Sn, about 0.1 eV per atom too far below white tin, the metal (against the real difference in Mehl et al., arXiv:2010.07168). So a metal's formation energy can be about 0.1 eV too high for each Sn atom, as our fit to measured intermetallics also finds, with a wide scatter. That changes its energy above the hull only where elemental Sn is a competing phase.", "r²SCAN can give a metal moments that are too large, or that the real one lacks, and can choose the wrong order."], "caution": "Some of these results are doubtful; see the notes after them.", "structure": {"cell": {"a": 6.663, "c": 5.406}, "sites": [["Mn", "2a", 0, 0, 0], ["Fe", "2b", 0, 0, 0.5], ["Sn", "8j", 0.3385, 0.8385, 0.25]], "relaxed_in": "r²SCAN", "before_relaxation": {"source": "a calculated one from the Materials Project", "space_group": "I422", "cell": {"a": 6.704, "c": 5.376}, "sites": [["Mn", "2a", 0, 0, 0], ["Fe", "2b", 0, 0, 0.5], ["Sn", "8j", 0.337, 0.837, 0.25]]}}, "values": {"formation_energy_eV_per_atom": 0.071, "energy_above_hull_meV_per_atom": 88, "cohesive_energy_eV_per_atom": 3.42, "band_gap_eV": 0.0, "states_at_fermi_level_per_eV_per_atom": 0.46, "unenhanced_sommerfeld_coefficient_mJ_per_K2_per_mol_of_atoms": 1.09, "density_g_per_cm3": 8.1, "volume_Å3_per_atom": 20.0, "magnetic_order": "antiferromagnetic", "kind_of_order_is_decided_in_this_method": true, "net_moment_μB_per_formula_unit": 0.0, "formation_energy_with_spin_orbit_eV_per_atom": 0.074, "band_gap_with_spin_orbit_eV": 0.0, "states_at_fermi_level_with_spin_orbit_per_eV_per_atom": 0.46, "dimensions_of_bonding": 3, "is_polar": false, "nearest_neighbours_Å": {"Mn–Fe": 2.7, "Fe–Sn": 2.84}, "neighbours": {"Mn": "2 Fe at 2.70 Å and 8 Sn at 2.84 Å", "Fe": "2 Mn at 2.70 Å and 8 Sn at 2.84 Å", "Sn": "2 Fe at 2.84 Å, 2 Mn at 2.84 Å and 11 Sn at 3.04 to 3.53 Å"}, "lowest_mixture_of_other_formulas": [{"formula": "Sn", "share_of_atoms": 0.556}, {"formula": "Mn3Sn2", "space_group": "Pnma", "share_of_atoms": 0.278, "formation_energy_eV_per_atom": -0.062, "structure_is_from": "the Materials Project"}, {"formula": "Fe", "share_of_atoms": 0.167}], "energy_above_that_mixture_meV_per_atom": 88}, "notes_on_the_results": {"notes": ["The formation energy is relative to antiferromagnetic δ-Mn (lower in r²SCAN than its usual form), ferromagnetic bcc Fe and grey Sn.", "In its magnetic order, a distortion strains the crystal by up to 0.2% and shifts atoms by up to 0.01 Å, which is averaged out in the structure that is given."]}, "run_times": {"relaxation_and_ground_state": ["r²SCAN single point, 11 runs (spin-polarised): from 10 s (6 atoms, 96 k-points) to 3.9 min (24 atoms, 192 k-points) on 4 vCPUs, summing to 11 min.", "r²SCAN single point, 6 runs (spin-polarised, light settings): from 12 s (12 atoms, 180 k-points) to 2.1 min (24 atoms, 128 k-points) on 16 vCPUs, summing to 4.2 min.", "r²SCAN relaxation, 5 runs (spin-polarised): from 16 s (6 atoms, 7×7×7 k-mesh, 6 steps) to 3.6 min (24 atoms, 96 k-points, 6 steps) on 4 vCPUs, summing to 6.0 min.", "r²SCAN single point with band energies (12 atoms, 384 k-points, bands at 154 k-points, spin-polarised): 2.8 min on 4 vCPUs (Intel Xeon 6975P-C).", "r²SCAN single point with density of states (12 atoms, 81 k-points, 648-point k-mesh for the density of states, spin-polarised): 54 s on 4 vCPUs (AMD EPYC 9R45).", "r²SCAN+SOC single point with density of states (12 atoms, 81 k-points, 648-point k-mesh for the density of states): 2.9 min on 16 vCPUs (AMD EPYC).", "Together these used 3.3 vCPU-hours."]}}